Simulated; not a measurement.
{"formula": "CuC2S2O6F6", "space_group": "P-1", "property": "electronic permittivity and Born charges", "method": {"name": "HSE06 perturbation theory, with the ions held, on the structure from r²SCAN+rVV10, in its magnetic order", "program": "dft", "known_error": "In our tests of HSE06 on 15 magnetic insulators, beside four in which it gave no value or didn't finish, the electronic permittivity was typically 6% from the measured one, and no crystal's mean error was much over 10%, except in two compounds of Eu, whose values were 20 and 51% too high, but no tested crystal was made of layers or chains."}, "notes": ["The indices and the reflectance, at normal incidence, hold well below the gap and above the vibrations, and the polarisability is by Clausius and Mossotti's relation. A single permittivity is a mean over directions, and the single index and the reflectance follow from the mean electronic permittivity. The principal indices are listed lowest first, and the birefringence is their spread.", "Tensors have x along a and y in the plane of a and b, and a Born tensor is that of the atom at its site's listed position, with a row for each direction of the field. An element's sites are numbered in the structure's order.", "The structure's stability wasn't tested in HSE06.", "The remaining notes are on the crystal's structure and ground state.", "r²SCAN binds monovalent Cu in oxides too weakly against divalent Cu and the metal, by about 0.1 eV for each Cu atom in our test against measurement. So it makes Cu₂O unstable against CuO and Cu, though the real one is stable.", "Without a U, the gap in r²SCAN+rVV10 of a compound with moments on an open d shell can be several times too narrow.", "r²SCAN+rVV10 can choose the wrong magnetic order, or give one to a crystal that really has none."], "caution": "Some of these results are doubtful; see the notes after them.", "structure": {"cell": {"a": 4.723, "b": 4.868, "c": 10.525, "alpha": 87.84, "beta": 77.39, "gamma": 61.93}, "sites": [["Cu", "1a", 0, 0, 0], ["C", "2i", 0.4438, 0.7936, 0.336], ["S", "2i", 0.4492, 0.2722, 0.8437], ["O", "2i", 0.1393, 0.2574, 0.8815], ["O", "2i", 0.2747, 0.994, 0.1171], ["O", "2i", 0.4189, 0.5745, 0.869], ["F", "2i", 0.1607, 0.7896, 0.3825], ["F", "2i", 0.3194, 0.4334, 0.6162], ["F", "2i", 0.4133, 0.0675, 0.3706]], "relaxed_in": "r²SCAN+rVV10", "starting_structure": "a measured one from the Crystallography Open Database"}, "values": {"electronic_permittivity": 2.29, "refractive_index": 1.51, "principal_refractive_indices": [1.48, 1.513, 1.544], "birefringence": 0.064, "reflectance_below_the_gap": 0.042, "electronic_polarisability_Å3_per_formula_unit": 14.9, "electronic_permittivity_tensor": [[2.38, 0.02, 0.01], [0.02, 2.27, -0.04], [0.01, -0.04, 2.22]], "born_charges_e": [{"site": "Cu", "mean": 2.27, "tensor": [[2.7, 0.41, 0], [-0.29, 2.26, -0.11], [0.04, -0.17, 1.86]]}, {"site": "C", "mean": 1.95, "tensor": [[1.86, 0.04, 0.01], [-0.01, 1.86, -0.05], [0, 0, 2.14]]}, {"site": "S", "mean": 3.03, "tensor": [[3.68, -0.52, 0], [0.41, 3.33, -0.13], [-0.1, -0.2, 2.07]]}, {"site": "O1", "mean": -1.4, "tensor": [[-2.22, -0.27, 0.63], [-0.41, -0.97, 0.23], [0.66, 0.2, -1.03]]}, {"site": "O2", "mean": -1.38, "tensor": [[-1.65, 0.77, -0.55], [0.52, -1.47, 0.39], [-0.49, 0.46, -1.03]]}, {"site": "O3", "mean": -1.26, "tensor": [[-1.01, -0.23, -0.08], [-0.34, -1.89, -0.43], [-0.09, -0.38, -0.89]]}, {"site": "F1", "mean": -0.69, "tensor": [[-1.02, -0.01, 0.41], [-0.04, -0.31, 0.03], [0.37, 0, -0.75]]}, {"site": "F2", "mean": -0.69, "tensor": [[-0.54, 0.32, -0.27], [0.32, -0.77, 0.34], [-0.22, 0.31, -0.76]]}, {"site": "F3", "mean": -0.69, "tensor": [[-0.46, -0.31, -0.16], [-0.31, -0.92, -0.33], [-0.15, -0.3, -0.68]]}]}, "ground_state": {"method": "r²SCAN+rVV10", "program": "dft", "energy_above_hull_meV_per_atom": 128, "magnetic_order": "antiferromagnetic"}, "notes_on_the_results": {"notes": ["Light that passes straight through the layers has indices of 1.504 and 1.544, which differ by 0.040.", "Where the gap without exact exchange is narrow or closed, as it is here, HSE06's electronic permittivity can be far off.", "The remaining notes are on the crystal's structure and ground state.", "Its volume ends 6% smaller than in the measured structure from which it began. The calculation leaves out thermal and zero-point expansion."]}, "run_times": {"this_property": ["HSE06 single point (34 atoms, 20 k-points, spin-polarised): 77 s on 16 vCPUs (AMD EPYC).", "HSE06 DFPT permittivity and Born charges with their ground state (34 atoms, 20 k-points, spin-polarised): 25 min on 32 vCPUs (AMD EPYC).", "Together these used 14 vCPU-hours."]}}